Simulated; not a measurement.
{"formula": "AcNpO4", "space_group": "C2/c", "property": "band gap", "method": {"name": "HSE06, without phonons or spin–orbit coupling", "program": "dft", "known_error": "We have no test on such magnets, and in our tests on four magnetic dioxides of actinides HSE06 missed the measured gap by 0.3 eV on average."}, "notes": ["The least direct gap is taken within one spin.", "HSE06's band edges were sought on its k-mesh, at points where the ground state's bands lie at or near their edges, and where its own levels pointed to a narrower gap. So a place that symmetry doesn't fix is usually taken from those bands, and is only rough.", "Spin–orbit coupling, which is left out, splits a partly filled f shell, and may change this gap markedly.", "Coordinates of k are in the reciprocal axes of the conventional cell.", "The remaining notes are on the crystal's structure and ground state.", "A partly filled 5f shell has several states in r²SCAN, and a calculation can end in one that is up to 0.1 eV per atom above the lowest, with another gap and another ranking of the magnetic orders.", "The ground state's moments on neptunium are the spins alone, without the orbital moments that spin–orbit coupling brings. The real moments on neptunium, and their order, may be quite different, or they may vanish.", "r²SCAN puts the filled 5f levels of neptunium too high and the empty ones too low, so the real gap may be much wider than r²SCAN's, as it was by 1.5 to 2 eV in our tests of three dioxides.", "r²SCAN can choose the wrong magnetic order, or give one to a crystal that really has none."], "caution": "The crystal's structure or ground state is in some doubt; see the notes after the results.", "structure": {"cell": {"a": 7.582, "b": 11.458, "c": 5.629, "beta": 129.55}, "sites": [["Ac", "4e", 0, 0.1305, 0.25], ["Np", "4e", 0, 0.6039, 0.25], ["O", "8f", 0.1673, 0.276, 0.6886], ["O", "8f", 0.2189, 0.4844, 0.2462]], "relaxed_in": "r²SCAN", "starting_structure": "a calculated one from the Open Quantum Materials Database"}, "values": {"band_gap_eV": 2.88, "gap_type": "indirect", "valence_top_at": "Γ", "conduction_bottom_at": "near k = (0.67, 0.67, −0.4)", "least_direct_gap_eV": 2.95, "least_direct_gap_at": "zone-boundary point k = (0, 1, 0)", "band_gap_with_spin_orbit_eV": null}, "ground_state": {"method": "r²SCAN", "program": "dft", "energy_above_hull_meV_per_atom": 35, "band_gap_eV": 0.93, "band_gap_with_spin_orbit_eV": 0.83, "magnetic_order": "ferromagnetic", "kind_of_order_is_decided_in_this_method": false}, "notes_on_the_results": {"notes": ["Both edges belong to the majority spin.", "HSE06 with spin–orbit coupling isn't set up here for magnets. The change that the coupling makes in r²SCAN would leave a gap of 2.79 eV, but what it does to this partly filled shell there needn't hold in HSE06.", "The remaining notes are on the crystal's structure and ground state.", "The crystal lies 35 meV per atom above another structure of this formula, one from our own calculations in space group C2/c too but with its atoms arranged differently.", "The magnetic order is undecided, since the lowest states are too close to rank with confidence.", "The gap depends on the order: in r²SCAN and on the same k-points, another state, with opposed spins and no net moment, has a gap that is 0.06 eV wider."]}, "run_times": {"this_property": ["HSE06 single point with band energies, 2 runs (12 atoms, 45 k-points, bands at 8 k-points, spin-polarised): 9.9 to 10 min each on 16 vCPUs (AMD EPYC).", "PBEsol+U single point, 2 runs (12 atoms, 16 k-points, spin-polarised): 19 to 28 s each on 4 vCPUs (Intel Xeon).", "PBEsol+U search for the lowest filling of the orbitals (12 atoms, 16 k-points, spin-polarised, light settings): 3.6 min on 4 vCPUs (Intel Xeon).", "Together these used 5.6 vCPU-hours."]}}